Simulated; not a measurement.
{"formula": "LiY2MnS5", "space_group": "Cmc2_1", "property": "effective masses", "method": {"name": "r²SCAN without spin–orbit coupling or phonons, as the bare bands' conductivity masses, averaged over each edge's carriers at 300 K", "program": "The DFT code and BoltzTraP2 26.3.1", "known_error": "We have no test on magnets, whose masses depend strongly on the functional."}, "notes": ["A carrier's mass is the harmonic mean over directions.", "The distance to the next band is the least at one k-point, among the states within 0.1 eV of the edge.", "The masses are averaged over magnetic domains.", "The moments are held in their order, which a real crystal may have lost at 300 K. Another order, even of nearly the same energy, can halve or double a heavy mass.", "The remaining notes are on the crystal's structure and ground state.", "r²SCAN can choose the wrong magnetic order, or give one to a crystal that really has none."], "caution": "The crystal's structure or ground state is in some doubt; see the notes after the results.", "structure": {"cell": {"a": 3.771, "b": 17.736, "c": 10.449}, "sites": [["Li", "4a", 0, 0.2249, 0], ["Y", "4a", 0, 0.1044, 0.307], ["Y", "4a", 0, 0.1154, 0.6906], ["Mn", "4a", 0, 0.4095, 0.4906], ["S", "4a", 0, 0.0285, 0.0682], ["S", "4a", 0, 0.308, 0.3411], ["S", "4a", 0, 0.3216, 0.6588], ["S", "4a", 0, 0.3579, 0.9999], ["S", "4a", 0, 0.4824, 0.3048]], "relaxed_in": "r²SCAN", "starting_structure": "a calculated one from the Alexandria database"}, "values": {"electron_mass_mₑ": 0.75, "electron_masses_by_direction_mₑ": {"along c": 0.63, "along b": 0.73, "along a": 0.98}, "electron_density_of_states_mass_mₑ": 0.8, "effective_density_of_conduction_states_at_300_K_per_cm3": 1.8e+19, "distance_to_the_next_conduction_band_of_its_spin_eV": 0.68, "hole_mass_mₑ": 2.4, "hole_masses_by_direction_mₑ": {"along c": 1.5, "along a": 2.0, "along b": 10}, "hole_density_of_states_mass_mₑ": 3.2, "effective_density_of_valence_states_at_300_K_per_cm3": 1.4e+20, "distance_to_the_next_valence_band_of_its_spin_eV": 0.08}, "ground_state": {"method": "r²SCAN", "program": "dft", "energy_above_hull_meV_per_atom": 38, "magnetic_order": "antiferromagnetic"}, "notes_on_the_results": {"notes": ["The magnetic cell is twice as large as the crystal's primitive cell. That folds the bands, so the next band can be the same one, brought from another wavevector.", "The remaining notes are on the crystal's structure and ground state.", "Without a U, the gap in r²SCAN of a compound with moments on an open d shell can be several times too narrow."]}, "run_times": {"this_property": ["r²SCAN single point with band energies, 7 runs (36 atoms, 60 k-points, spin-polarised): from 44 s (bands at 27 k-points) to 4.3 min (bands at 320 k-points) on 16 vCPUs (AMD EPYC), summing to 17 min.", "BoltzTraP2, band interpolation and Boltzmann transport (36 atoms, 12 bands, 498 irreducible k-points): 12 s on 4 vCPUs (Intel Xeon).", "Together these used 4.6 vCPU-hours."]}}